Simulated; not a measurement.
{"conductor": "Mo (bcc)", "boundary": "Σ5 (310)[001] symmetric tilt boundary", "disorientation_deg": 36.9, "guest": "Sc", "series": ["The resistance that guests add to the Σ5 (310)[001] symmetric tilt boundary of Mo (bcc)", "The resistance that Sc adds to conductors' grain boundaries"], "method": "Landauer transmission at zero bias between two semi-infinite perfect crystals, from plane-wave PAW DFT in our DFT code, in r²SCAN, PBEsol and LAK (the meta-GGA of Lebeda, Aschebrock and Kümmel), all on one structure. The junction's potential comes from a slab of 49 atoms, with about 15 Å or more of each crystal, k-points that span 38 Å or more, a Gaussian smearing of 0.1 eV and no search for lower electronic states. Each crystal's potential comes from a bulk run of its own. The plane waves fade out smoothly around 450 eV in r²SCAN, 300 eV in PBEsol and 570 eV in LAK. The conductance per area, G, is averaged over the electrons' energies at 300 K, with the atoms at rest, and is summed over 1,575 inequivalent k-points in r²SCAN, which the program refined. With G₁ and G₂ the perfect crystals' ballistic conductances, the specific resistance is 1/G − (1/G₁ + 1/G₂)/2, a formula that takes the arriving electrons' directions to be randomised. 1 fΩ m² is 10⁻¹⁵ Ω m². Those sizes and methods are of the cell with 6.37 guests per nm². The clean boundary has the same cutoffs, in its own repeat.", "structure_found_by": "The clean boundary is flat, ordered and at 0 K. 1,734 trials on interatomic potentials, ranked by the learned potential PET-MAD, proposed its forms. r²SCAN relaxed the best in a periodic bicrystal, whose boundaries are about 13 Å apart, and this is the lowest that ended soundly, or the simplest that ties with it. It was then set between two perfect crystals at r²SCAN's lattice, which were held at the offset of that bicrystal's grains, and r²SCAN relaxed the 19 Å between them again, in a slab with about 7 Å or more of each. At 1.27 guests per nm², a learned potential proposed the guest's sites, r²SCAN relaxed 4 of them, and the lowest sound one was taken. Each denser cell starts from that site in a smaller repeat, with no new search, so it needn't be the lowest form at its coverage, and whether it would form wasn't calculated. Every cell was relaxed as a bicrystal with guests at one of its two boundaries, whose grains could part and slide, and then between perfect crystals as the clean one was. The guests are an ordered array, and not a random one. The dilute guest had no moment over 0.1 μB, so no cell has spin.", "tests": "On 15 ordered grain boundaries in 11 conductors, 25 Å of each crystal in the slab changed the resistance by at most 0.5%. Relaxing a region about 10 Å thicker around each of those boundaries changed its resistance by at most 2%. As a second code, SIESTA with TBtrans repeated 200 of our smaller ordered boundaries in PBEsol, on the same structures and by the same formula. Of those, 95 had a guest, and 183 were drawn at random. It gave no result on 2 more. Our DFT code's whole resistance differed from SIESTA's by a median 1.3%, and by at most 20%. In seven null tests, in which the guest was the host's own atom in a shaken supercell, the resistance came within 1.5% of the clean boundary's, and our margin for a real change is twice that. Without the refined run, what the guests add in the main method moved by a median 0.2% of the clean boundary's resistance, and by at most 3%, in 51 cells of 19 cases. A null test at copper's coherent twin was then 3.6% off, so without that run the margin is 7% at a boundary that reflects under a tenth.", "lab_check": "We found no usable measurement of what a known amount of an impurity adds to a boundary's resistance. On elemental metals' clean boundaries this method missed its lab check, as in earlier studies, since real polycrystals resisted up to several times as much.", "the_dilute_site": {"about": "In r²SCAN, PBEsol and RPBE, on r²SCAN's structures, scaled to each method's lattice, at a fixed length and at 0 K. A negative energy favours the boundary over the guest's lowest site in the bulk. In 20 tests, twice the area moved such an energy by about 0.04 eV on average (3 to 6% of the mean size), and by 0.2 eV at most. The lab check above isn't of these energies.", "sort": "in place of Mo", "distance_from_the_boundary's_plane_A": 0.0, "segregation_energy_eV": {"r²SCAN": -0.34, "PBEsol": -0.29, "RPBE": -0.31}}, "by_coverage": [{"guests_per_nm2": 1.27, "guests'_spacing_along_their_rows_and_between_those_A": [9.3, 8.4], "doubts": ["Some of these results are doubtful; see the notes after them."], "results": {"r²SCAN": {"specific_resistance_fOhm_m2": 0.803, "conductance_per_fOhm_m2": 0.6181, "perfect_crystal's_ballistic_conductance_per_fOhm_m2": 1.23, "percent_of_channels_reflected": 49.6, "program's_estimate_of_the_k_sum's_error_in_the_conductance_percent": 0.8}, "PBEsol": {"specific_resistance_fOhm_m2": 0.767, "conductance_per_fOhm_m2": 0.6422, "perfect_crystal's_ballistic_conductance_per_fOhm_m2": 1.27, "percent_of_channels_reflected": 49.2, "program's_estimate_of_the_k_sum's_error_in_the_conductance_percent": 0.9}, "LAK": {"specific_resistance_fOhm_m2": 0.842, "conductance_per_fOhm_m2": 0.5926, "perfect_crystal's_ballistic_conductance_per_fOhm_m2": 1.18, "percent_of_channels_reflected": 49.9, "program's_estimate_of_the_k_sum's_error_in_the_conductance_percent": 0.8}}, "clean_boundary's_specific_resistance_fOhm_m2": {"r²SCAN": 0.668, "PBEsol": 0.638, "LAK": 0.703}, "added_resistance_fOhm_m2": {"r²SCAN": 0.135, "PBEsol": 0.129, "LAK": 0.139}, "added_as_percent_of_the_clean": {"r²SCAN": 20, "PBEsol": 20, "LAK": 20}, "agreement": "All 3 methods with a value have it raise the resistance, by 20%.", "in_r²SCAN": {"guest's_neighbours_within_1.25_times_its_shortest_bonds_A": {"Mo": [2.71, 2.71, 2.79, 2.79, 3.01, 3.02, 3.13, 3.14, 3.16, 3.16, 3.18, 3.18, 3.33, 3.33]}, "widening_over_the_clean_boundary_A": 0.04, "grains'_slide_from_the_start_A": 0.03, "largest_change_in_a_distance_under_3.5_A_from_the_start_A": 0.02, "guest's_Bader_charge_e": 1.39}, "notes_on_the_results": {"doubts": ["In r²SCAN and PBEsol and LAK this cell or the clean one lacks the second, refined self-consistent run, so their difference is less sure."]}}, {"guests_per_nm2": 3.19, "guests'_spacing_along_their_rows_and_between_those_A": [5.2, 6.0], "doubts": ["Some of these results are doubtful; see the notes after them."], "results": {"r²SCAN": {"specific_resistance_fOhm_m2": 0.997, "conductance_per_fOhm_m2": 0.5521, "perfect_crystal's_ballistic_conductance_per_fOhm_m2": 1.23, "percent_of_channels_reflected": 55.0, "program's_estimate_of_the_k_sum's_error_in_the_conductance_percent": 0.7}, "PBEsol": {"specific_resistance_fOhm_m2": 0.951, "conductance_per_fOhm_m2": 0.5745, "perfect_crystal's_ballistic_conductance_per_fOhm_m2": 1.27, "percent_of_channels_reflected": 54.7, "program's_estimate_of_the_k_sum's_error_in_the_conductance_percent": 0.8}, "LAK": {"specific_resistance_fOhm_m2": 1.06, "conductance_per_fOhm_m2": 0.5262, "perfect_crystal's_ballistic_conductance_per_fOhm_m2": 1.18, "percent_of_channels_reflected": 55.5, "program's_estimate_of_the_k_sum's_error_in_the_conductance_percent": 0.7}}, "clean_boundary's_specific_resistance_fOhm_m2": {"r²SCAN": 0.668, "PBEsol": 0.638, "LAK": 0.703}, "added_resistance_fOhm_m2": {"r²SCAN": 0.329, "PBEsol": 0.314, "LAK": 0.352}, "added_as_percent_of_the_clean": {"r²SCAN": 49, "PBEsol": 49, "LAK": 50}, "agreement": "All 3 methods with a value have it raise the resistance, by 49% to 50%.", "in_r²SCAN": {"guest's_neighbours_within_1.25_times_its_shortest_bonds_A": {"Mo": [2.71, 2.73, 2.79, 2.79, 3.02, 3.02, 3.12, 3.12, 3.14, 3.15, 3.15, 3.16, 3.34, 3.36]}, "widening_over_the_clean_boundary_A": 0.11, "grains'_slide_from_the_start_A": 0.04, "largest_change_in_a_distance_under_3.5_A_from_the_start_A": 0.14, "guest's_Bader_charge_e": 1.38}, "notes_on_the_results": {"doubts": ["In r²SCAN and PBEsol and LAK this cell or the clean one lacks the second, refined self-consistent run, so their difference is less sure."]}}, {"guests_per_nm2": 6.37, "guests'_spacing_along_their_rows_and_between_those_A": [3.2, 5.0], "doubts": ["Some of these results are doubtful; see the notes after them."], "results": {"r²SCAN": {"specific_resistance_fOhm_m2": 1.66, "conductance_per_fOhm_m2": 0.4047, "perfect_crystal's_ballistic_conductance_per_fOhm_m2": 1.23, "percent_of_channels_reflected": 67.1, "program's_estimate_of_the_k_sum's_error_in_the_conductance_percent": 0.7}, "PBEsol": {"specific_resistance_fOhm_m2": 1.56, "conductance_per_fOhm_m2": 0.4252, "perfect_crystal's_ballistic_conductance_per_fOhm_m2": 1.27, "percent_of_channels_reflected": 66.4, "program's_estimate_of_the_k_sum's_error_in_the_conductance_percent": 0.8}, "LAK": {"specific_resistance_fOhm_m2": 1.75, "conductance_per_fOhm_m2": 0.385, "perfect_crystal's_ballistic_conductance_per_fOhm_m2": 1.19, "percent_of_channels_reflected": 67.5, "program's_estimate_of_the_k_sum's_error_in_the_conductance_percent": 0.7}}, "clean_boundary's_specific_resistance_fOhm_m2": {"r²SCAN": 0.668, "PBEsol": 0.638, "LAK": 0.703}, "added_resistance_fOhm_m2": {"r²SCAN": 0.989, "PBEsol": 0.924, "LAK": 1.05}, "added_as_percent_of_the_clean": {"r²SCAN": 148, "PBEsol": 145, "LAK": 149}, "agreement": "All 3 methods with a value have it raise the resistance, by 145% to 149%.", "in_r²SCAN": {"guest's_neighbours_within_1.25_times_its_shortest_bonds_A": {"Mo": [2.81, 2.81, 2.83, 2.83, 3.08, 3.08, 3.1, 3.1, 3.12, 3.12, 3.39, 3.39], "Sc": [3.15, 3.15]}, "widening_over_the_clean_boundary_A": 0.24, "grains'_slide_from_the_start_A": 0.19, "largest_change_in_a_distance_under_3.5_A_from_the_start_A": 0.14, "guest's_Bader_charge_e": 1.37}, "notes_on_the_results": {"doubts": ["In r²SCAN and PBEsol and LAK this cell or the clean one lacks the second, refined self-consistent run, so their difference is less sure."]}}], "the_boundary": {"about": "In r²SCAN, for the clean boundary in the periodic bicrystal. A bond joins atoms within 3.8 Å. An atom is disturbed if its neighbours lie, as a root mean square, over a tenth of the shortest bond from their places in either grain.", "lattice_constants_A": [3.151, 3.151, 3.151], "energy_J_m2": 1.835, "excess_volume_A3_per_A2": 0.24, "repeat's_area_A2": 15.7, "the_boundary's_plane_is": "no mirror or glide plane", "disturbed_atoms_per_nm2": 31.9, "net_bonds_missing_per_nm2": 12.7, "shortest_distances_A": {"bicrystal": {"Mo–Mo": 2.53}, "bulk": {"Mo–Mo": 2.73}}}, "structure_at_6.37_guests_per_nm2": {"guest's_place_among_the_atoms_between_counted_from_0": 9, "repeat_in_the_plane_A": [[3.1508, 0.0, 0.0], [1.5754, 4.9818, 0.0]], "lower_crystal": {"fills_the_heights_below_A": 3.61, "vectors_A": [[3.1508, 0.0, 0.0], [-1.5754, 4.9818, 0.0], [-1.5754, 1.9927, 0.9964]], "atoms_A": [["Mo", 2.822, 1.499, 6.101]]}, "atoms_between_A": [["Mo", 1.247, 2.496, 4.104], ["Mo", 2.823, 4.488, 5.106], ["Mo", 2.823, 1.501, 6.102], ["Mo", 1.25, 3.495, 7.102], ["Mo", 1.252, 0.496, 8.088], ["Mo", 2.818, 2.502, 9.086], ["Mo", 4.402, 4.515, 10.107], ["Mo", 1.245, 1.508, 11.01], ["Mo", 2.79, 3.424, 12.055], ["Sc", 3.056, 0.585, 13.321], ["Mo", 3.323, 3.424, 14.587], ["Mo", 1.717, 1.508, 15.632], ["Mo", 1.711, 4.515, 16.534], ["Mo", 3.295, 2.502, 17.555], ["Mo", 1.71, 0.495, 18.554], ["Mo", 1.712, 3.495, 19.539], ["Mo", 3.29, 1.501, 20.539], ["Mo", 3.29, 4.488, 21.535], ["Mo", 1.716, 2.496, 22.537]], "upper_crystal": {"fills_the_heights_above_A": 23.032, "vectors_A": [[-3.1508, 0.0, 0.0], [1.5754, -4.9818, 0.0], [1.5754, -1.9927, 0.9964]], "atoms_A": [["Mo", 1.715, 3.491, 19.544]]}}, "run_times": ["r²SCAN relaxation between two leads, in our DFT code, 2 runs (33 atoms): 31 to 125 s each on 16 vCPUs (AMD EPYC, AMD EPYC 9755).", "r²SCAN relaxation of a bicrystal and its third vector, in our DFT code (130 atoms): 412 s on 32 vCPUs (Intel Xeon).", "r²SCAN relaxation of a bicrystal and its third vector, in our DFT code (130 atoms): 11 s on one H200.", "r²SCAN relaxation between two leads, in our DFT code, 2 runs (66 to 165 atoms): 110 to 347 s each on 32 vCPUs (AMD EPYC 9755, Intel Xeon).", "r²SCAN transmission in our DFT code, 2 runs (98 to 245 atoms): 1,158 to 10,960 s each on 32 vCPUs (AMD EPYC 9755, Intel Xeon).", "PBEsol transmission in our DFT code, 2 runs (98 to 245 atoms): 1,016 to 6,369 s each on 32 vCPUs (AMD EPYC).", "LAK transmission in our DFT code, in which at least one calculation stopped for want of memory: 1,325 s on 32 vCPUs (AMD EPYC 9755).", "LAK transmission in our DFT code, 2 runs (98 to 245 atoms): 2,833 to 7,411 s each on 32 vCPUs (AMD EPYC, Intel Xeon).", "r²SCAN transmission in our DFT code, 2 runs (49 atoms): 608 to 1,568 s each on 16 vCPUs (AMD EPYC, AMD EPYC 9755).", "PBEsol transmission in our DFT code, 2 runs (49 atoms): 558 to 1,222 s each on 16 vCPUs (AMD EPYC, Intel Xeon 6975P-C).", "LAK transmission in our DFT code, 2 runs (49 atoms): 961 to 2,382 s each on 16 vCPUs (AMD EPYC, Intel Xeon 6975P-C).", "r²SCAN relaxation of a bicrystal and its third vector, in our DFT code, 4 runs (26 to 52 atoms): 18 to 143 s each on 16 vCPUs (AMD EPYC, AMD EPYC 9755, AMD EPYC 9R45)."]}